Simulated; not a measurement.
{"material": "Cr(110) on C-ended Ti₃AlC(001) (antiperovskite structure)", "family": "metal films on conducting carbides and nitrides", "design": {"metal": "Cr(110)", "substrate": "Ti3AlC(001):C"}, "interface": "Cr(110) on C-ended Ti₃AlC(001) (antiperovskite structure)", "metal_structure": "bcc", "model": "A clean film on a clean face, at 0 K. It is strained to a common cell with at least six of its atoms to a layer, and never to a smaller one or a multiple of that, even where the two lattices match, so it usually meets the face at many different sites. The work of adhesion is the work to part them, or twice the metal's surface energy if that is less. The contact angle follows from it by the Young–Dupré equation.", "method": "r²SCAN+rVV10 with PAW at 450 eV, in our DFT code. The learned potential PET-MAD searched for the face's reconstruction and the film's placing, and DFT relaxed the lowest that it found, with the ceramic's lower half held and the film's outer layers rigid. There is no dipole correction. The metal's surface energy is for the film's own strain, by r²SCAN+rVV10 in our DFT code, with its own PAW datasets and a smooth cutoff centred on 480 eV. The crystal was strained in the plane as the film is, and its planes' spacing was relaxed. A slab of eight such planes, with one cell in the plane and so no room to reconstruct, was relaxed, and counted from that crystal. With no strain that method gives 3.13 J/m², against 3.13 at 450 eV in our DFT code. Each material's crystal, the ceramic's surface energy and an insulator's band edges were calculated once beforehand, and aren't among this design's timed runs. The crystals and edges are from our DFT code, and a surface energy whose method isn't given above is from our DFT code.", "check_against_measurements": {"summary": "The work of adhesion was compared with published wetting, mostly read at second hand (Samsonov 1980, Xiao 1996, Nicholas 1998, Frage 2002, and others). Nearly all is of liquid drops, whose works were divided by 0.78, the median ratio of the liquids' measured tensions to the calculated surface energies. Only six pairs on these crystals were scored, too few for a verdict. Changes between Ag, Cu, Co and Ni on TiN were 0.89 J/m² off, against 1.68 for predicting none. The one change of substrate was 2.7 J/m² off, against a single doubtful angle for Co on ZrN, so the least change is supported only for a change of metal. On TiN and TiC, Ag, Cu, Co and Sn came out 0.5 to 1.2 J/m² too high. Pairs that reacted in the laboratory or were disputed were left out, though some are allowed here, such as Co on TiC. The angle was not scored, and the height is unchecked. Those six are all on the rock salt structure. Two that were found later, Cu on Mo₂C and Ag on Ti₂SnC, were missed by 0.1 and 0.2 J/m². The second was calculated to wet fully, so its value is just twice silver's surface energy. The other structures are unchecked, as are films of Sb, Bi and compounds.", "properties": {"work of adhesion": {"bar": "missed, with an error in a change of 1.30 J/m² where at most 0.45 was allowed, on 4 independent changes where 8 were needed", "least_change_taken_as_resolved": "1.5 J/m²"}}}, "warnings": ["This face's ending names its highest atoms, or an ionic crystal's highest cation, which needn't make up its whole outer plane.", "This method makes chromium far too magnetic, with 2.4 to 2.8 μB inside test films and a lattice constant of 2.945 Å in our DFT code, and 2.7 μB and 2.950 Å for the crystal in VASP, against a measured 0.62 μB and 2.884 Å (as quoted by Harris-Lee et al. 2021, arXiv:2103.02532). Held nonmagnetic, in cells of other strains, its surface energy was a quarter higher, and its work to part about 0.1 J/m² higher on three oxides and 1.0 higher on one nitride. So its values needn't be real chromium's.", "The pair was screened for reactions by a potential with no spin, which can miss this metal's."], "caution": "Some of these results are doubtful; see the notes after them.", "work_of_adhesion_J_per_m2": 3.7, "work_to_part_J_per_m2": 3.7, "work_to_part_before_sides_relax_J_per_m2": 4.02, "work_to_part_by_PET_MAD_J_per_m2": 4.38, "given_back_as_sides_relax_J_per_m2": {"film": 0.07, "ceramic": 0.25}, "contact_angle_degrees": 71, "metal_surface_energy_J_per_m2": 2.8, "ceramic_surface_energy_mean_of_both_faces_J_per_m2": 2.25, "first_layer_above_highest_ceramic_atom_angstrom": 1.68, "first_layer_to_nearest_ceramic_atom": {"Cr–Ti": {"least_angstrom": 2.53, "mean_angstrom": 2.7, "film_atoms": 8, "film_atoms_near_the_least": 6, "near_means_within_angstrom": 0.35}, "Cr–Al": {"least_angstrom": 4.2, "mean_angstrom": 4.55, "film_atoms": 8, "film_atoms_near_the_least": 6, "near_means_within_angstrom": 0.35}, "Cr–C": {"least_angstrom": 2.01, "mean_angstrom": 2.39, "film_atoms": 8, "film_atoms_near_the_least": 7, "near_means_within_angstrom": 0.35}}, "in_the_top_angstrom_of_a_cell_of_the_bare_face": "1 C and 2 Ti", "area_angstrom2": 51.9, "film_principal_strains": [0.0595, -0.0011], "angle_as_laid_between_film_shortest_in_plane_bond_and_face_shortest_repeat_degrees": 11.3, "k_mesh": [5, 3, 1], "crystals": ["Ti₃AlC is indexed in Pm-3m, with a = 4.160 Å, as DFT relaxed it. It started from the Materials Project's entry mp-3271, which PET-MAD relaxed first."], "structure_relaxed_by_PET_MAD": {"cell_angstrom": [[4.16, 4.16, 0.0], [-8.321, 4.16, 0.0], [0.0, 0.0, 25.126]], "elements": ["Ti", "Ti", "Ti", "Al", "Al", "Al", "Ti", "Ti", "Ti", "Ti", "Ti", "Ti", "C", "C", "C", "Ti", "Ti", "Ti", "Al", "Al", "Al", "Ti", "Ti", "Ti", "Ti", "Ti", "Ti", "C", "C", "C", "Cr", "Cr", "Cr", "Cr", "Cr", "Cr", "Cr", "Cr", "Cr", "Cr", "Cr", "Cr", "Cr", "Cr", "Cr", "Cr", "Cr", "Cr", "Cr", "Cr", "Cr", "Cr", "Cr", "Cr", "Cr", "Cr", "Cr", "Cr", "Cr", "Cr", "Cr", "Cr"], "positions_angstrom": [[-2.081, 6.24, 5.5], [2.08, 2.08, 5.5], [-2.081, 2.08, 5.5], [-4.16, 4.16, 5.611], [-0.0, 0.0, 5.611], [-0.0, 4.16, 5.611], [-2.08, 4.16, 7.549], [-6.241, 4.16, 7.549], [2.08, 4.16, 7.549], [-4.16, 6.24, 7.549], [0.0, 2.08, 7.549], [0.0, 6.24, 7.549], [-2.08, 6.24, 7.549], [2.08, 2.08, 7.549], [-2.08, 2.08, 7.549], [-2.072, 6.234, 9.588], [2.096, 2.12, 9.672], [-2.1, 2.054, 9.673], [-4.165, 4.162, 9.543], [0.004, 0.073, 9.636], [-0.001, 4.099, 9.629], [-2.392, 4.166, 11.616], [-5.952, 4.159, 11.611], [2.1, 4.172, 11.678], [-4.112, 6.422, 11.554], [0.002, 2.108, 11.689], [-0.058, 6.029, 11.576], [-2.084, 6.244, 11.631], [-6.23, 6.241, 12.226], [-2.08, 2.1, 12.225], [-1.441, 3.56, 13.768], [-4.869, 6.677, 13.805], [0.72, 5.87, 13.81], [-6.869, 4.818, 13.768], [-1.022, 1.055, 13.803], [-4.162, 4.172, 13.752], [1.036, 3.16, 13.794], [-2.088, 6.259, 13.589], [0.006, 2.106, 15.69], [-3.107, 5.216, 15.625], [2.085, 4.186, 15.694], [-5.211, 3.149, 15.624], [-2.575, 2.646, 15.703], [-5.736, 5.725, 15.699], [-0.503, 4.737, 15.668], [-3.649, 7.792, 15.669], [-1.557, 3.664, 17.544], [-4.677, 6.785, 17.544], [0.523, 5.744, 17.544], [-6.758, 4.704, 17.544], [-1.037, 1.064, 17.544], [-4.157, 4.184, 17.544], [1.043, 3.144, 17.544], [-2.077, 6.264, 17.544], [0.003, 2.104, 19.626], [-3.117, 5.224, 19.626], [2.083, 4.184, 19.626], [-5.197, 3.144, 19.626], [-2.597, 2.624, 19.626], [-5.718, 5.744, 19.626], [-0.517, 4.704, 19.626], [-3.637, 7.825, 19.626]]}, "structure_relaxed_by_DFT": {"cell_angstrom": [[4.16, 4.16, 0.0], [-8.321, 4.16, 0.0], [0.0, 0.0, 25.126]], "elements": ["Ti", "Ti", "Ti", "Al", "Al", "Al", "Ti", "Ti", "Ti", "Ti", "Ti", "Ti", "C", "C", "C", "Ti", "Ti", "Ti", "Al", "Al", "Al", "Ti", "Ti", "Ti", "Ti", "Ti", "Ti", "C", "C", "C", "Cr", "Cr", "Cr", "Cr", "Cr", "Cr", "Cr", "Cr", "Cr", "Cr", "Cr", "Cr", "Cr", "Cr", "Cr", "Cr", "Cr", "Cr", "Cr", "Cr", "Cr", "Cr", "Cr", "Cr", "Cr", "Cr", "Cr", "Cr", "Cr", "Cr", "Cr", "Cr"], "positions_angstrom": [[-2.081, 6.24, 5.5], [2.08, 2.08, 5.5], [-2.081, 2.08, 5.5], [-4.16, 4.16, 5.611], [-0.0, 0.0, 5.611], [-0.0, 4.16, 5.611], [-2.08, 4.16, 7.549], [-6.241, 4.16, 7.549], [2.08, 4.16, 7.549], [-4.16, 6.24, 7.549], [0.0, 2.08, 7.549], [0.0, 6.24, 7.549], [-2.08, 6.24, 7.549], [2.08, 2.08, 7.549], [-2.08, 2.08, 7.549], [-2.081, 6.24, 9.565], [2.096, 2.078, 9.666], [-2.097, 2.088, 9.666], [-4.162, 4.161, 9.546], [-0.009, 0.026, 9.609], [0.01, 4.138, 9.61], [-2.177, 4.167, 11.485], [-6.153, 4.158, 11.482], [2.084, 4.164, 11.578], [-4.15, 6.219, 11.471], [0.002, 2.085, 11.588], [-0.012, 6.259, 11.473], [-2.081, 6.243, 11.644], [-6.262, 6.271, 12.14], [-2.056, 2.057, 12.139], [-1.487, 3.548, 13.847], [-4.807, 6.816, 13.845], [0.664, 5.697, 13.845], [-6.815, 4.801, 13.846], [-1.031, 1.05, 13.874], [-4.157, 4.172, 13.746], [1.044, 3.135, 13.874], [-2.077, 6.25, 13.656], [0.007, 2.094, 15.933], [-3.11, 5.22, 15.852], [2.086, 4.175, 15.934], [-5.199, 3.128, 15.852], [-2.588, 2.614, 15.914], [-5.72, 5.736, 15.914], [-0.514, 4.7, 15.886], [-3.633, 7.809, 15.887], [-1.554, 3.655, 17.965], [-4.674, 6.775, 17.965], [0.526, 5.735, 17.965], [-6.754, 4.695, 17.965], [-1.034, 1.055, 17.965], [-4.154, 4.175, 17.965], [1.046, 3.135, 17.965], [-2.074, 6.255, 17.965], [0.006, 2.095, 20.048], [-3.114, 5.215, 20.048], [2.086, 4.175, 20.048], [-5.194, 3.135, 20.048], [-2.594, 2.615, 20.048], [-5.714, 5.735, 20.048], [-0.514, 4.695, 20.048], [-3.634, 7.815, 20.048]]}, "notes_on_the_results": {"warnings": ["The ceramic's top, from which the height is taken, is at its highest C, and 0.28 Å above the bare face's. Of the atoms in its outer 1 Å, 2 of 3 C have risen by 0.28 Å and 1 of 3 C has sunk by 0.22 Å. The rest have kept their heights within 0.1 Å.", "To fit the cell, the film's area is enlarged by over 5%. The metal's surface energy is that strained film's. The comparison with measurements used unstrained ones, so it doesn't test this one.", "The work to part, the contact angle and any cap on the work of adhesion are the strained film's too. A thick film or a drop would shed the strain, and its values would need a less strained cell."]}, "run_times": ["search of a film's placings with PET-MAD (62 atoms): 51 s on 16 vCPUs (AMD EPYC).", "r²SCAN+rVV10 relaxation of a slab in our DFT code, 7 runs (30 to 62 atoms): 24 to 1,129 s each on 16 vCPUs (AMD EPYC, Intel Xeon).", "r²SCAN+rVV10 relaxation of a metal's crystal and slab in our DFT code, 2 runs (16 atoms): 45 to 79 s each on 16 vCPUs (AMD EPYC)."]}